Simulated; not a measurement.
{"formula": "Rb4HgBi2", "space_group": "R-3m", "property": "electric field gradients and quadrupole couplings", "method": {"name": "r²SCAN+rVV10", "program": "dft", "known_error": "These runs use's own PAW data, which differ from the ground state's."}, "notes": ["Spin–orbit coupling is left out, which can move the gradients at and beside Hg and Bi. In our tests it moved some heavy elements' by next to nothing, and Bi's in Bi₂Se₃ by over half.", "We haven't compared a gradient at Hg with measurement, so the known error doesn't cover it.", "The remaining notes are on the crystal's structure and ground state.", "The ground state's two gaps alone don't show whether spin–orbit coupling has inverted the bands.", "Without spin–orbit coupling, the gap in r²SCAN+rVV10 of a compound of Pb, Bi or Po can be far wider than the real one, as it is in PbTe and Bi₂Te₃.", "With spin–orbit coupling a gap in r²SCAN+rVV10 is usually too narrow, unless the bands are inverted, so it needn't be nearer the real one than the gap without."], "structure": {"cell": {"a": 6.275, "c": 30.921}, "sites": [["Rb", "6c", 0, 0, 0.2076], ["Rb", "6c", 0, 0, 0.3792], ["Hg", "3a", 0, 0, 0], ["Bi", "6c", 0, 0, 0.0886]], "relaxed_in": "r²SCAN+rVV10", "starting_structure": "a calculated one from the Open Quantum Materials Database"}, "values": {"sites": {"Rb1": {"Vzz_1e21_V_per_m2": 1.84, "asymmetry": 0.0, "isotope": "87Rb", "quadrupole_coupling_size_MHz": 5.94, "highest_NQR_line_MHz": 2.97}, "Rb2": {"Vzz_1e21_V_per_m2": 5.07, "asymmetry": 0.0, "isotope": "87Rb", "quadrupole_coupling_size_MHz": 16.4, "highest_NQR_line_MHz": 8.19}, "Hg": {"Vzz_1e21_V_per_m2": -58.9, "asymmetry": 0.0, "isotope": "201Hg", "quadrupole_coupling_size_MHz": 551, "highest_NQR_line_MHz": 275}, "Bi": {"Vzz_1e21_V_per_m2": 57.1, "asymmetry": 0.0, "Vzz_axis": "along c (towards a neighbouring Hg)", "isotope": "209Bi", "quadrupole_coupling_size_MHz": 583, "highest_NQR_line_MHz": 97.2}}}, "ground_state": {"method": "r²SCAN+rVV10", "program": "dft", "energy_above_hull_meV_per_atom": 0, "magnetic_order": "none"}, "notes_on_the_results": {"notes": ["The gradients are for atoms at rest. Vzz is the tensor's principal value of largest size. A coupling is the size of eQVzz/h, for the isotope's tabulated quadrupole moment Q (Stone, IAEA, INDC(NDS)-0833, 2021, and for Bi arXiv:2503.19488). A site's number counts its element's sites in the structure's order.", "By Löwdin's projections in the DFT code, Bi's p orbital along the axis of Vzz holds 1.28 electrons, and the two across it 1.62 each on average. These counts move charge from anions to cations, so they compare only between sites with like neighbours, and to about 0.03 electron. In our tests such counts followed large changes of a gradient, but not always those of about 10%."]}, "run_times": {"this_property": ["r²SCAN+rVV10 single point with electric field gradients (7 atoms, 108 k-points): 11 s on 4 vCPUs (Intel Xeon).", "r²SCAN+rVV10 single point (7 atoms, 108 k-points): 22 s on 4 vCPUs (Intel Xeon).", "Together these used 2.2 vCPU-minutes."]}}